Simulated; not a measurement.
{"formula": "TiNiCuIn", "space_group": "F-43m", "property": "relaxed structure and formation energy", "method": {"name": "r²SCAN", "program": "dft", "known_error": "On alloys and other crystals with few anions or none in our tests, it missed measured formation enthalpies by 0.05 eV per atom and volumes by 1.5% on average. Its competing phases and elements may have used any of our builds. Put on one zero, their energies agreed within 0.13 meV per atom in nine of ten, but about one magnetic run in fifty ended in another state."}, "notes": ["A learned potential took the relaxation's first steps, and DFT finished it. No distortion of lower symmetry was looked for, except any that an order of spins or orbitals brings, so the crystal may be unstable against one.", "The hull is built from a list of measured and predicted phases of these elements, in the same method. Most of those were relaxed by a learned potential and then loosely by DFT, which in a few left the potential's cell as it was.", "In our tests the cohesive energies of 22 transition metals missed by 0.4 eV per atom on average, and a compound carries its elements' errors in proportion.", "The states at the Fermi level are averaged over about 0.1 eV.", "Our list of phases has no other structure of this formula, so none was compared."], "values": {"formation_energy_eV_per_atom": -0.281, "energy_above_hull_meV_per_atom": 12, "cohesive_energy_eV_per_atom": 4.19, "band_gap_eV": 0.0, "states_at_fermi_level_per_eV_per_atom": 0.46, "unenhanced_sommerfeld_coefficient_mJ_per_K2_per_mol_of_atoms": 1.08, "density_g_per_cm3": 8.23, "volume_Å3_per_atom": 14.37, "magnetic_order": "none", "dimensions_of_bonding": 3, "is_polar": false, "nearest_neighbours_Å": {"Ni–In": 2.65, "Ti–Cu": 2.65, "Ti–Ni": 2.65}, "neighbours": {"Ti": "4 Ni at 2.65 Å, 4 Cu at 2.65 Å and 6 In at 3.06 Å", "Ni": "4 Ti at 2.65 Å, 4 In at 2.65 Å and 6 Cu at 3.06 Å", "Cu": "4 Ti at 2.65 Å, 4 In at 2.65 Å and 6 Ni at 3.06 Å", "In": "4 Ni at 2.65 Å, 4 Cu at 2.65 Å and 6 Ti at 3.06 Å"}, "lowest_mixture_of_other_formulas": [{"formula": "Ti2Ni2In", "space_group": "P4_2/mnm", "share_of_atoms": 0.625, "formation_energy_eV_per_atom": -0.444, "structure_is_from": "the Materials Project"}, {"formula": "Cu7In3", "space_group": "P-1", "share_of_atoms": 0.263, "formation_energy_eV_per_atom": -0.038, "structure_is_from": "the Materials Project"}, {"formula": "Cu10In7", "space_group": "C2/m", "share_of_atoms": 0.112, "formation_energy_eV_per_atom": -0.051, "structure_is_from": "the Materials Project"}], "energy_above_that_mixture_meV_per_atom": 12}, "structure": {"cell": {"a": 6.126}, "sites": [["Ti", "4a", 0, 0, 0], ["Ni", "4c", 0.25, 0.25, 0.25], ["Cu", "4d", 0.75, 0.75, 0.75], ["In", "4b", 0.5, 0.5, 0.5]], "relaxed_in": "r²SCAN", "before_relaxation": {"source": "a calculated one from the Open Quantum Materials Database", "space_group": "F-43m", "cell": {"a": 6.165}, "sites": [["Ti", "4a", 0, 0, 0], ["Ni", "4c", 0.25, 0.25, 0.25], ["Cu", "4d", 0.75, 0.75, 0.75], ["In", "4b", 0.5, 0.5, 0.5]]}}, "notes_on_the_results": {"notes": ["The formation energy is relative to ω-Ti (lower in r²SCAN than its usual form), ferromagnetic fcc Ni, fcc Cu and tetragonal In.", "No lower state came from starting with parallel or opposed spins."]}, "run_times": {"relaxation_and_ground_state": ["The learned potential PET-OMat, first guess at the structure, which DFT may not use (4 atoms): 8 s on 4 vCPUs (AMD EPYC).", "r²SCAN single point, 7 runs: from 5 s (4 atoms, 8×8×8 k-mesh, light settings) to 18 s (8 atoms, 256 k-points, spin-polarised, light settings) on 4 vCPUs (AMD EPYC), summing to 64 s.", "r²SCAN relaxation, 2 runs (4 atoms, 4 steps): 9 s (9×9×9 k-mesh) and 14 s (15×15×15 k-mesh) on 4 vCPUs (AMD EPYC).", "r²SCAN single point with band energies (4 atoms, 9×9×9 k-mesh, bands at 132 k-points): 9 s on 4 vCPUs (AMD EPYC).", "Together these used 6.9 vCPU-minutes."]}}